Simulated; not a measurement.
{"formula": "CaAl2S4", "space_group": "Fddd", "property": "electric field gradients and quadrupole couplings", "method": {"name": "r²SCAN", "program": "dft", "known_error": "In our tests on 74 crystals, 83 quadrupole couplings of various elements lay typically 10% from the measured ones, and within 25% four times in five, though small ones can be far off."}, "notes": ["The gradients are for atoms at rest. Vzz is the tensor's principal value of largest size. A coupling is the size of eQVzz/h, for the isotope's tabulated quadrupole moment Q (Stone, IAEA, INDC(NDS)-0833, 2021). A site's number counts its element's sites in the structure's order.", "The remaining notes are on the crystal's structure and ground state.", "The gap in r²SCAN is typically 20 to 30% too narrow, by our tests."], "caution": "Some of these results are doubtful; see the notes after them.", "values": {"sites": {"Ca1": {"Vzz_1e21_V_per_m2": 1.29, "asymmetry": 0.2, "isotope": "43Ca", "quadrupole_coupling_size_MHz": 1.27, "highest_NQR_line_MHz": 0.272}, "Ca2": {"Vzz_1e21_V_per_m2": 1.37, "asymmetry": 0.28, "isotope": "43Ca", "quadrupole_coupling_size_MHz": 1.36, "highest_NQR_line_MHz": 0.288}, "Ca3": {"Vzz_1e21_V_per_m2": 1.37, "asymmetry": 0.11, "isotope": "43Ca", "quadrupole_coupling_size_MHz": 1.35, "highest_NQR_line_MHz": 0.289}, "Al1": {"Vzz_1e21_V_per_m2": -1.34, "asymmetry": 0.21, "Vzz_axis": "at 20° to its shortest bond (to S)", "isotope": "27Al", "quadrupole_coupling_size_MHz": 4.77, "highest_NQR_line_MHz": 1.42}, "Al2": {"Vzz_1e21_V_per_m2": -1.35, "asymmetry": 0.17, "Vzz_axis": "at 26° to its shortest bond (to S)", "isotope": "27Al", "quadrupole_coupling_size_MHz": 4.8, "highest_NQR_line_MHz": 1.43}, "S1": {"Vzz_1e21_V_per_m2": -4.17, "asymmetry": 0.91, "isotope": "33S", "quadrupole_coupling_size_MHz": 7.0, "highest_NQR_line_MHz": 3.96}, "S2": {"Vzz_1e21_V_per_m2": 4.03, "asymmetry": 0.89, "isotope": "33S", "quadrupole_coupling_size_MHz": 6.76, "highest_NQR_line_MHz": 3.8}, "S3": {"Vzz_1e21_V_per_m2": 4.65, "asymmetry": 0.68, "isotope": "33S", "quadrupole_coupling_size_MHz": 7.81, "highest_NQR_line_MHz": 4.19}, "S4": {"Vzz_1e21_V_per_m2": 5.9, "asymmetry": 0.48, "isotope": "33S", "quadrupole_coupling_size_MHz": 9.9, "highest_NQR_line_MHz": 5.14}}}, "structure": {"origin_choice": 2, "cell": {"a": 12.084, "b": 20.072, "c": 20.233}, "sites": [["Ca", "8a", 0.125, 0.125, 0.125], ["Ca", "8b", 0.125, 0.125, 0.625], ["Ca", "16g", 0.125, 0.125, 0.3731], ["Al", "32h", 0.0841, 0.3038, 0.2499], ["Al", "32h", 0.1228, 0.2615, 0.7505], ["S", "32h", 0.001, 0.0002, 0.9155], ["S", "32h", 0.0011, 0.2503, 0.6661], ["S", "32h", 0.004, 0.3445, 0.4988], ["S", "32h", 0.0146, 0.079, 0.7509]], "relaxed_in": "r²SCAN", "starting_structure": "a calculated one from the Materials Project"}, "ground_state": {"method": "r²SCAN", "program": "dft", "energy_above_hull_meV_per_atom": 0, "magnetic_order": "none"}, "notes_on_the_results": {"notes": ["By Löwdin's projections, Al1's p orbital along the axis of Vzz holds 0.55 electrons, and the two across it 0.53 each on average; Al2's p orbital along the axis of Vzz holds 0.55 electrons, and the two across it 0.53 each on average. These counts move charge from anions to cations, so they compare only between sites with like neighbours, and to about 0.03 electron. In our tests an imbalance of under 0.2 electron followed the gradient poorly.", "Where the asymmetry is near 1, Vzz's sign and axis say little."]}, "run_times": {"this_property": ["r²SCAN single point with electric field gradients (56 atoms, 32 k-points): 33 s on 16 vCPUs (Intel Xeon).", "r²SCAN single point (56 atoms, 32 k-points): 38 s on 16 vCPUs (AMD EPYC).", "Together these used 19 vCPU-minutes."]}}